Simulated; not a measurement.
{"formula": "FeAs4", "space_group": "C222_1", "property": "point defect", "of": {"defect": "Se on As's site", "site": ["As", "8c", 0.1815, 0.1881, 0.6242]}, "method": {"name": "HSE06 supercell at one k-point, with the atoms held where r²SCAN left them after a search in PBEsol, and corrected for its size", "program": "VASP 6.6.1, with our DFT code for the band gap and the permittivities, our DFT code for the step to the valence-band top, and pydefect 0.10.1 for the correction", "known_error": "Twenty donors' levels were 0.13 eV from measured ones on average, but the eight deeper than 0.1 eV were 0.3 off and the worst 1.2. Any check of this hybrid's levels against measurement, here or in the notes, used r²SCAN's step from the supercell's highest filled level to the valence-band top. None was repeated with the hybrid's own step, which is used here. That step is calculated in our DFT code, and is taken to be the same in VASP."}, "notes": ["Charges from +1 to −1 were calculated, in a supercell of 60 atoms whose images lie 11.0 Å apart. There, at one mean-value k-point, away from Γ, VASP relaxed eleven defect structures with PBEsol, and then, with r²SCAN, the best at each charge that the defect held. A relaxation stops, often at its first step in the second functional, once it is predicted to gain under 4 meV more in the first or 8 meV in the second, and that gain is counted. One that runs out of steps may have up to 50 meV left. The size correction (after Kumagai and Oba) uses a static permittivity of 28 to 33 by axis. Of two sites it is on the one that is lowest at a charge of +1, by 0.10 eV in PBEsol. Its other charges were started only there, and on another site its levels may differ.", "Only the nearest neighbours are listed, so longer bonds may be left out.", "HSE06 may make the gap of a non-magnetic compound of Fe far too wide, as it does pyrite's by over 1 eV, so levels may lie nearer one edge or both than is given.", "The remaining notes are on the crystal's structure and ground state.", "r²SCAN puts the magnetic metals Cr, Fe and Co too low in energy beside many of their compounds, so one that has been made can seem unstable, most of all where that element is among its competing phases."], "caution": "Some of these results are doubtful; see the notes after them.", "values": {"host_band_gap_eV": 1.5, "stable_charges": [1, 0], "further_charges_may_be_stable": true, "transition_levels": [{"charges": "+1/0", "above_valence_band_eV": null, "below_conduction_band_eV": null}]}, "structure": {"cell": {"a": 5.389, "b": 10.97, "c": 5.931}, "sites": [["Fe", "4b", 0, 0.1787, 0.25], ["As", "8c", 0.1815, 0.1881, 0.6242], ["As", "8c", 0.2189, 0.4772, 0.7022]], "relaxed_in": "r²SCAN", "starting_structure": "a calculated one from the Alexandria database"}, "ground_state": {"method": "r²SCAN", "program": "our DFT code", "energy_above_hull_meV_per_atom": 30, "magnetic_order": "none"}, "notes_on_the_results": {"notes": ["VASP then ran HSE06 on three of the defect's structures and on the perfect cell, with the atoms held. Those are the states that were stable in r²SCAN or might become so, and the hybrid hasn't tested any other charge. The valence-band top is the perfect cell's highest level, moved by HSE06's own step from its k-point to the true top, and the gap of 1.5 eV is HSE06's by our DFT code. The step from the perfect cell's highest filled level to the valence-band top is 0.15 eV, by two HSE06 runs in our DFT code on r²SCAN's structures: the perfect supercell at its one k-point, and the crystal's own cell on a k-mesh. Having only one k-point shifts that level, usually downwards through the exact exchange, and counting the step from it cancels that error.", "A carrier is widely spread in the hybrid. In so small a cell its exchange with itself and the size correction then make its level too deep, so that isn't settled.", "A charge of −1 isn't counted, since its last carriers are probably the band's own, which only so small a cell holds near the defect.", "As the Fermi level rises through the gap, the defect's charge seems to go from +1 to 0, then −1. (+1/0) isn't settled, and came out 1.12 eV above the valence-band top and 0.37 eV below the conduction-band bottom. (0/−1) isn't settled, and came out 1.38 eV above the valence-band top and 0.11 eV below the conduction-band bottom.", "Counting from the valence-band top, the study from r²SCAN's energies, in the same gap, has (+1/0) at 1.40 eV.", "At a charge of +1, it has 2 Fe at 2.38 to 2.45 Å and 2 As at 2.50 to 2.64 Å, where As had 2 Fe at 2.37 to 2.43 Å and 2 As at 2.46 to 2.59 Å. At a charge of 0, with one unpaired electron and 62% of the atoms' spin on two Fe, one Se and one As, it has 2 Fe at 2.39 to 2.44 Å and 2 As at 2.49 to 2.73 Å, where As had 2 Fe at 2.37 to 2.43 Å and 2 As at 2.46 to 2.59 Å. At a charge of −1, it has 2 Fe at 2.40 Å and 2 As at 2.48 to 2.85 Å, where As had 2 Fe at 2.37 to 2.43 Å and 2 As at 2.46 to 2.59 Å.", "At a charge of −1 a carrier has a wide orbital, which in so small a cell gains up to 0.12 eV too much by exchange with itself, so it may be bound that much less.", "This method has missed carriers that trap themselves on low-spin Co in its oxides, so it may miss one on Fe here, and a level near a band edge may in truth be deeper. At a charge of −1 the extra electrons spread widely from each of the search's usual starting structures that settled in PBEsol, whose conduction band lies too low. So four distorted starting structures were relaxed again at a k-point where that band lies 0.15 eV higher. None gave a settled structure with those electrons localised in the gap. A DX centre isn't ruled out.", "The remaining notes are on the crystal's structure and ground state.", "Another structure of this formula, one built by analogy with a form of FeP₄, in space group C2/c, lies 13 meV per atom below the crystal.", "At its size, the gap in r²SCAN is typically 20 to 40% too narrow, by our tests, and can be under half the real one."]}, "run_times": {"this_property": ["Our DFT code, r²SCAN single point (10 atoms, 72 k-points): 19 s on 4 vCPUs (Intel Xeon).", "Our DFT code, HSE06 single point with band energies (10 atoms, 90 k-points, bands at 10 k-points): 3.8 min on 16 vCPUs (Intel Xeon).", "Our DFT code, r²SCAN single point with band energies (10 atoms, 135 k-points, bands at 4 k-points): 19 s on 4 vCPUs (Intel Xeon).", "Our DFT code, r²SCAN DFPT Γ-point phonons, permittivity and Born charges with their ground state (10 atoms, 240 k-points, further k-points of its own for the field's response): 72 s on 16 vCPUs (Intel Xeon).", "pydefect, finite-size charge corrections, 13 runs: 2 to 3 s each on 4 vCPUs, summing to 30 s.", "Our DFT code, HSE06 single point of the perfect supercell for the step to the valence-band top (60 atoms, 1 k-point): 78 s on 16 vCPUs (Intel Xeon).", "Our DFT code, HSE06 single point with band edges for the step to the valence-band top (10 atoms, 125 k-points): 2.2 min on 16 vCPUs (Intel Xeon).", "Its runs, timed or not, include those on the perfect crystal, and the semilocal search for the defect's structures."]}}